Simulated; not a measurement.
{"formula": "C15H14N2O", "space_group": "P-1", "property": "effective masses", "method": {"name": "r²SCAN+rVV10 without spin–orbit coupling or phonons, as the bare bands' conductivity masses, averaged over each edge's carriers at 300 K", "program": "The DFT code and BoltzTraP2 26.3.1"}, "notes": ["A carrier's mass is the harmonic mean over directions.", "The distance to the next band is the least at one k-point, among the states within 0.1 eV of the edge.", "A density-of-states mass gives the effective density of states at 300 K, and can lie under the conductivity mass where a band isn't parabolic.", "Values are capped at 50 mₑ. A heavier mass is only rough, and the interpolation's noise can make it far too light.", "Coordinates of k are in the reciprocal axes of the conventional cell.", "The remaining notes are on the crystal's structure and ground state.", "In a crystal of molecules, the gap in r²SCAN+rVV10 was typically 35 to 45% narrower than by G₀W₀ in our tests."], "caution": "Some of these results are doubtful; see the notes after them.", "values": {"electron_mass_mₑ": 2.8, "electron_masses_by_direction_mₑ": {"at 6° from [1−10]": 1.4, "at 28° from [110]": 3.6, "at 6° from c": 14}, "electron_density_of_states_mass_mₑ": 3.5, "effective_density_of_conduction_states_at_300_K_per_cm3": 1.6e+20, "conduction_bottom_at": "zone-boundary point k = (0, 0, 0.5)", "distance_to_the_next_conduction_band_eV": 0.12, "hole_mass_mₑ": 10, "hole_masses_by_direction_mₑ": {"at 6° from b": 4.8, "at 6° from c": 14, "at 5° from the normal to the bc plane": "over 50"}, "hole_density_of_states_mass_mₑ": 9.0, "effective_density_of_valence_states_at_300_K_per_cm3": 6.8e+20, "valence_top_at": "zone-boundary point k = (0, 0, 0.5)", "distance_to_the_next_valence_band_eV": 0.02}, "structure": {"cell": {"a": 6.233, "b": 8.533, "c": 11.063, "alpha": 87.14, "beta": 76.85, "gamma": 83}, "sites": [["C", "2i", 0.0228, 0.4398, 0.2162], ["C", "2i", 0.0216, 0.6439, 0.6521], ["C", "2i", 0.0362, 0.2442, 0.0507], ["C", "2i", 0.0522, 0.8171, 0.652], ["C", "2i", 0.0946, 0.1398, 0.6449], ["C", "2i", 0.1148, 0.911, 0.3345], ["C", "2i", 0.1347, 0.0715, 0.331], ["C", "2i", 0.1468, 0.3384, 0.1099], ["C", "2i", 0.1525, 0.1503, 0.9525], ["C", "2i", 0.2608, 0.8693, 0.6331], ["C", "2i", 0.2818, 0.0301, 0.6294], ["C", "2i", 0.3359, 0.4804, 0.6758], ["C", "2i", 0.3762, 0.3363, 0.0702], ["C", "2i", 0.3811, 0.1485, 0.9135], ["C", "2i", 0.4927, 0.2417, 0.9723], ["H", "2i", 0.0652, 0.0793, 0.9055], ["H", "2i", 0.1172, 0.5388, 0.222], ["H", "2i", 0.1165, 0.3688, 0.3911], ["H", "2i", 0.1115, 0.265, 0.6383], ["H", "2i", 0.1416, 0.755, 0.9173], ["H", "2i", 0.2603, 0.8246, 0.3238], ["H", "2i", 0.2312, 0.4242, 0.8598], ["H", "2i", 0.2973, 0.112, 0.3168], ["H", "2i", 0.3074, 0.5721, 0.503], ["H", "2i", 0.3296, 0.758, 0.06], ["H", "2i", 0.4084, 0.7843, 0.6173], ["H", "2i", 0.4447, 0.0704, 0.6116], ["H", "2i", 0.463, 0.4101, 0.1157], ["H", "2i", 0.4716, 0.0754, 0.8372], ["O", "2i", 0.4734, 0.5884, 0.347], ["N", "2i", 0.2035, 0.503, 0.7921], ["N", "2i", 0.2213, 0.5464, 0.5912]], "relaxed_in": "r²SCAN+rVV10", "starting_structure": "a measured one from the Crystallography Open Database"}, "ground_state": {"method": "r²SCAN+rVV10", "program": "dft", "energy_above_hull_meV_per_atom": 150, "magnetic_order": "none"}, "notes_on_the_results": {"notes": ["Holes, whose edge lies at the zone-boundary point k = (0, 0, 0.5): 4.82 mₑ at 6° from b, 14.4 at 6° from c and 85 at 5° from the normal to the bc plane, with a harmonic mean of 10.4. Their density-of-states mass, with all bands and valleys, is 9.05 mₑ. At the edge's own wavevector, the next band lies 0.32 eV lower. Among the states within 0.1 eV of the edge, that vertical distance falls to about 0.02 eV."], "on_the_method": {"known_error": "We have no test on crystals of molecules or on bands as narrow as its holes', whose masses depend strongly on the functional, and whose real carriers often hop as small polarons."}}, "run_times": {"this_property": ["r²SCAN+rVV10 single point with band energies, 6 runs (64 atoms, 24 k-points): from 13 s (bands at 27 k-points) to 34 s (bands at 320 k-points) on 16 vCPUs, summing to 2.3 min.", "BoltzTraP2, band interpolation and Boltzmann transport (64 atoms, 9 bands, 345 irreducible k-points): 5 s on 4 vCPUs (Intel Xeon).", "Together these used 37 vCPU-minutes."]}}